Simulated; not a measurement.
{"material": "HfSSe (S–Hf–Se from the bottom) on HfSSe (Se–Hf–S from the bottom), antiparallel", "series": ["One layer on HfSSe (Se–Hf–S from the bottom), antiparallel, on a common lattice: the upper layer changes", "HfSSe (S–Hf–Se from the bottom) on one layer, antiparallel, on a common lattice: the lower layer changes", "Bilayers of one compound, octahedral (T), in which one layer is the mirror image of the other: the compound changes"], "method": "Plane-wave PAW DFT in VASP, with static nuclei and a dipole correction, for a free-standing stack. It's relaxed in r²SCAN+rVV10 at 380 eV and 12×12 k-points, and again in each of rev-vdW-DF2, optB86b-vdW and LDA, on that method's own lattice. The lattice is the lone layer's. HSE06-D3(BJ) gives single points on the r²SCAN+rVV10 structures, at 350 eV and 9×9 k-points. Levels are generalised Kohn–Sham ones, on the mesh and the lines of symmetry, or for HSE06 on its mesh and at the main method's edges and valleys. Spin–orbit coupling is left out unless it's named, and starts with spin were tried in r²SCAN+rVV10. Each layer's type of structure is assumed, and it may never have been made in that form. The whole upper layer is shifted along the cell's long diagonal, and at each shift only its mean place in the plane is held. Each stacking keeps its symmetry, which in the hollows is threefold. Barriers and stresses are read from a Fourier series through those energies and slopes. Real bilayers switch by moving their walls, so the barrier gives no coercive field. The FFT grids are set by hand, so that compared runs share them, and VASP warns wherever one is under its accurate size.", "definitions": "In the eclipsed stacking the facing anions lie over each other, and the hollow ones are a third and two thirds of the cell's long diagonal from it. A stacking's letters are its planes' sites from the bottom, with capitals for the anions and a space between layers. Two layers are parallel if the sites run the same way from the first plane of each to its second. The binding energy is against the layers alone on the same lattice, per area of one interface, and a spacing is between the facing planes of atoms. The potential's step is the electrostatic potential in the vacuum above less that below, and so is positive where the dipole points up. An electron's vacuum level is that much higher below than above. The polarisation is the dipole per area, which is ε₀ times the step. The moved electrons are those that cross the middle of a gap as the layers are put together.", "known_errors": ["Against measurements, r²SCAN+rVV10's mean absolute error, as a share of their mean, is 16% for the steps of BN's and four dichalcogenides' parallel stacks of 2 to 6 layers (chiefly Wang et al., arXiv:2108.07659, and Cao et al., arXiv:2407.20303; 14 values, mostly too low; 18% in changes between like cases, with 13 of 16 the right way; mark met); 2.8% for a BN bilayer's steps up to 1.7 GPa (arXiv:2609.30491; 5 values, mostly too high; 13% in changes between like cases, with 10 of 10 the right way; mark met); 6% for the splittings at K between the layers of WSe₂ (2 values; 36% in changes between like cases, with 1 of 1 the right way; mark met); 7% for bilayers' shear modes (10 values, mostly too low; 29% in changes between like cases, with 4 of 4 the right way; mark met); 6% for their breathing modes (7 values, mostly too low; 48% in changes between like cases, with 5 of 5 the right way; mark met); 51% for a shear wall's width in WS₂ (Weston et al., arXiv:1911.12664, who don't define it; 1 value, too high; mark missed); 0.3% for hexagonal layers' lattice constants, against their bulk crystals' (11 values, mostly too high; 2.2% in changes between like cases, with 53 of 53 the right way; mark met); 1.6% for the distances between layers' middles, against their bulk crystals' (13 values, mostly too high; 3.4% in changes between like cases, with 67 of 67 the right way; mark met). The marks are our own, and were set beforehand.", "Barriers and binding energies weren't checked against measurements. In an early sample of these bilayers, the bridge's energy differs from the RPA's by 6% (40 cases, and 30% at worst) in r²SCAN+rVV10, and by 77% (40 cases, mostly above, and 124% at worst) in HSE06-D3(BJ). Neither the RPA nor HSE06-D3(BJ) has its own spacings, on which that energy depends steeply.", "The LDA has no long-range dispersion. Its binding energies in an early sample of bilayers differ from r²SCAN+rVV10's by 34% (144 cases, mostly below, and 50% at worst).", "In an early sample, Quantum ESPRESSO differs from VASP by 7% (47 cases, mostly below, and at worst −9.9 against +1.9 mV) in the step, and 11% (56 cases, mostly below, and 18% at worst) in the bridge's energy. Each such percentage is the sum of the differences' sizes over the sum of the values'. A later case can differ by more than the sample's worst.", "A Janus layer's own step differs between the codes through Quantum ESPRESSO's potentials, which were made for PBE. In one MoSSe layer its step is 11% under VASP's with PseudoDojo's and 5% over with SG15's, while harder potentials move VASP's by under 2%.", "Band edges and gaps weren't checked against measurements. These methods' gaps, HSE06's included, are usually under a free layer's quasiparticle gap."], "layers_from_the_bottom": [{"layer": "HfSSe (Se–Hf–S from the bottom)", "structure": "octahedral (T)", "r²SCAN+rVV10": {"own_lattice_constant_A": 3.687, "strain_percent": 0.0, "size_of_its_own_step_V": 0.055}}, {"layer": "HfSSe (S–Hf–Se from the bottom)", "structure": "octahedral (T)", "r²SCAN+rVV10": {"own_lattice_constant_A": 3.687, "strain_percent": 0.0, "size_of_its_own_step_V": 0.055}}], "symmetry": "The two hollow stackings are each other's mirror images, with the same energy and opposite dipoles. So only the first is listed, and the bridge and the eclipsed stacking have no vertical dipole.", "lattice_constant_A": {"r²SCAN+rVV10": 3.687, "rev-vdW-DF2": 3.675, "optB86b-vdW": 3.669, "LDA": 3.618}, "binding_energy_in_the_lower_hollow_meV_per_A2": {"r²SCAN+rVV10": 16.12, "LDA": 10.19}, "stackings": {"first hollow": {"sites": "AcB CaB", "spacing_A": {"r²SCAN+rVV10": 3.099, "rev-vdW-DF2": 3.019, "optB86b-vdW": 3.03, "LDA": 2.9}, "potential's_step_mV": {"r²SCAN+rVV10": -13.7, "rev-vdW-DF2": -24.1, "optB86b-vdW": -24.3, "LDA": -39.2, "HSE06-D3(BJ)": -6.6}, "upward_force_left_on_the_upper_layer_eV_per_A_per_cell": {"HSE06-D3(BJ)": -0.108}, "electrons_moved_up_1e12_per_cm2": {"r²SCAN+rVV10": [0.35]}, "rise_of_the_mean_potential_at_the_atoms_between_the_layers_mV": {"r²SCAN+rVV10": -8.3, "rev-vdW-DF2": -17.9, "rev-vdW-DF2 with spin–orbit coupling": -18.2, "optB86b-vdW": -18.5, "LDA": -29.8, "HSE06": -2.2}, "shear_mode_of_rigid_layers_per_cm": {"r²SCAN+rVV10": 12.1, "rev-vdW-DF2": 12.2, "optB86b-vdW": 12.2, "LDA": 11.7}, "breathing_mode_of_rigid_layers_per_cm": {"r²SCAN+rVV10": 27.8, "rev-vdW-DF2": 29.0, "optB86b-vdW": 28.6, "LDA": 29.7}, "gap_eV": {"r²SCAN+rVV10": 1.093, "rev-vdW-DF2": 0.649, "rev-vdW-DF2 with spin–orbit coupling": 0.506, "optB86b-vdW": 0.645, "LDA": 0.424, "HSE06": 1.482}, "valence_and_conduction_edges_against_the_vacuum_above_eV": {"r²SCAN+rVV10": [-6.144, -5.051], "rev-vdW-DF2": [-5.905, -5.256], "rev-vdW-DF2 with spin–orbit coupling": [-5.757, -5.251], "optB86b-vdW": [-5.857, -5.212], "LDA": [-5.815, -5.39], "HSE06": [-6.358, -4.876]}, "their_places": {"r²SCAN+rVV10": ["Γ, with 40% and 60% on the layers from the bottom", "M, with 66% and 34% on the layers from the bottom"], "rev-vdW-DF2 with spin–orbit coupling": ["Γ, with 35% and 65% on the layers from the bottom", "M, with 71% and 29% on the layers from the bottom"], "HSE06": ["Γ, with 46% and 54% on the layers from the bottom", "M, with 54% and 46% on the layers from the bottom"]}}, "bridge": {"sites": "midway between the hollows", "energy_over_the_first_hollow_meV_per_cell": {"r²SCAN+rVV10": 12.3, "LDA": 10.39, "HSE06-D3(BJ)": 18.06}, "spacing_A": {"r²SCAN+rVV10": 3.172, "LDA": 2.984}, "upward_force_left_on_the_upper_layer_eV_per_A_per_cell": {"HSE06-D3(BJ)": -0.102}}, "eclipsed": {"sites": "AcB BcA", "energy_over_the_first_hollow_meV_per_cell": {"r²SCAN+rVV10": 63.35, "optB86b-vdW": 61.41, "LDA": 46.32, "HSE06-D3(BJ)": 100.58}, "spacing_A": {"r²SCAN+rVV10": 3.603, "rev-vdW-DF2": 3.493, "optB86b-vdW": 3.496, "LDA": 3.372}, "upward_force_left_on_the_upper_layer_eV_per_A_per_cell": {"HSE06-D3(BJ)": -0.095}}}, "sliding_between_the_hollows": {"change_in_the_step_from_the_first_to_the_second_mV": {"r²SCAN+rVV10": 27.3, "rev-vdW-DF2": 48.1, "optB86b-vdW": 48.7, "LDA": 78.4, "HSE06-D3(BJ)": 13.3}, "half_the_change_in_polarisation_pC_per_m": {"r²SCAN+rVV10": 0.121, "rev-vdW-DF2": 0.213, "optB86b-vdW": 0.215, "LDA": 0.347, "HSE06-D3(BJ)": 0.059}, "methods_agree_on_that_change's_sign": "yes", "barrier_from_the_lower_hollow_meV_per_cell": {"r²SCAN+rVV10": 12.3, "LDA": 10.39}, "barrier_from_the_lower_hollow_meV_per_A2": {"r²SCAN+rVV10": 1.045, "LDA": 0.916}, "largest_shear_stress_out_of_the_lower_hollow_MPa": {"r²SCAN+rVV10": 245.0, "optB86b-vdW": 243.0, "LDA": 222.0}}, "lone_wall_between_opposite_domains": {"model": "These are worked out from each method's sliding curve and the layer's stiffness, by the continuum Frenkel–Kontorova model of two flat sheets that share the strain, and not from a cell with a wall in it. A shear wall runs along the slip, and a tensile one across it. The width is the slip over its steepest gradient.", "layer's_C11_and_C12_N_per_m": {"r²SCAN+rVV10": [84.5, 15.9], "rev-vdW-DF2": [77.6, 14.8], "optB86b-vdW": [78.3, 15.2], "LDA": [80.6, 15.5]}, "shear_wall's_energy_eV_per_nm": {"r²SCAN+rVV10": 0.668, "rev-vdW-DF2": 0.633, "optB86b-vdW": 0.634, "LDA": 0.603}, "shear_wall's_width_nm": {"r²SCAN+rVV10": 4.82, "rev-vdW-DF2": 4.64, "optB86b-vdW": 4.64, "LDA": 4.92}, "tensile_wall's_energy_eV_per_nm": {"r²SCAN+rVV10": 1.048, "rev-vdW-DF2": 0.994, "optB86b-vdW": 0.998, "LDA": 0.949}, "tensile_wall's_width_nm": {"r²SCAN+rVV10": 7.56, "rev-vdW-DF2": 7.29, "optB86b-vdW": 7.3, "LDA": 7.74}}, "r²SCAN+rVV10_along_the_long_diagonal": {"shift_from_the_eclipsed_stacking_A": [0.0, 1.064, 2.129, 2.661, 3.193], "energy_meV_per_cell": [63.35, 38.3, 0.0, 6.87, 12.3], "spacing_A": [3.603, 3.374, 3.099, 3.139, 3.172], "potential's_step_mV": [0.0, -5.0, -13.7, -10.5, 0.0]}, "r²SCAN+rVV10_structure_in_the_first_hollow": {"cell_A": [[3.1928, -1.8434, 0.0], [3.1928, 1.8434, 0.0], [0.0, 0.0, 24.0]], "fractional_positions": {"Se": "0.6667 0.6667 0.3107; 0.0000 0.0000 0.6893", "Hf": "0.3333 0.3333 0.3777; 0.6667 0.6667 0.6223", "S": "0.0000 0.0000 0.4354; 0.3333 0.3333 0.5646"}}, "run_times": ["r²SCAN+rVV10 relaxation in VASP, 7 runs (3 to 6 atoms): 65 to 329 s each on 8 vCPUs (AMD EPYC, Intel Xeon).", "r²SCAN+rVV10 relaxation in VASP, 4 runs (6 atoms): 330 to 1,477 s each on 16 vCPUs (AMD EPYC, Intel Xeon).", "r²SCAN+rVV10 single point and bands in VASP (6 atoms): 114 s on 16 vCPUs (AMD EPYC).", "r²SCAN+rVV10 single points in VASP (6 atoms): 587 s on 8 vCPUs (AMD EPYC).", "rev-vdW-DF2 relaxation in VASP, 9 runs (3 to 6 atoms): 26 to 513 s each on 8 vCPUs (AMD EPYC).", "rev-vdW-DF2 single point and bands in VASP (6 atoms): 84 s on 8 vCPUs (AMD EPYC).", "rev-vdW-DF2 single point and bands with spin–orbit coupling in VASP (6 atoms): 261 s on 16 vCPUs (AMD EPYC).", "rev-vdW-DF2 single points in VASP (6 atoms): 219 s on 8 vCPUs (AMD EPYC).", "optB86b-vdW relaxation in VASP, 9 runs (3 to 6 atoms): 49 to 332 s each on 8 vCPUs (AMD EPYC, Intel Xeon).", "optB86b-vdW single point and bands in VASP (6 atoms): 127 s on 8 vCPUs (AMD EPYC).", "optB86b-vdW single points in VASP (6 atoms): 393 s on 8 vCPUs (AMD EPYC).", "LDA relaxation in VASP, 9 runs (3 to 6 atoms): 19 to 505 s each on 8 vCPUs (AMD EPYC).", "LDA single point and bands in VASP (6 atoms): 69 s on 8 vCPUs (AMD EPYC).", "LDA single points in VASP (6 atoms): 132 s on 8 vCPUs (AMD EPYC).", "HSE06-D3(BJ) single point in VASP, 3 runs (6 atoms): 647 to 1,825 s each on 32 vCPUs (AMD EPYC).", "r²SCAN+rVV10 single points with spin in VASP (6 atoms): 462 s on 8 vCPUs (AMD EPYC).", "r²SCAN+rVV10 single points of the layers, together and alone, in VASP (6 atoms): 207 s on 8 vCPUs (AMD EPYC)."]}